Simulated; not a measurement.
{"formula": "Sr2Ag3Sn4Ge", "space_group": "P-4m2", "property": "Mössbauer parameters", "of": {"nucleus": "119Sn"}, "method": {"name": "r²SCAN", "program": "dft", "known_error": "In our tests its isomer shifts missed 27 measured ones by 0.12 mm/s on average, and its splittings were typically a quarter off, and too large for tin(II)."}, "notes": ["The parameters are for atoms at rest. Velocities are for the γ ray of 23.87 keV. The splitting has the sign of eQVzz, for the excited level's tabulated quadrupole moment Q of −132 mb (Stone, IAEA, INDC(NDS)-0833, 2021). A site's number counts its element's sites in the structure's order.", "The isomer shift is against CaSnO₃ or SnO₂, from the density at the nucleus by a straight line that is fitted to the measured shifts of 27 sites. How well it ranks similar crystals hasn't been tested.", "Spin–orbit coupling is left out, which can move the gradients at and beside Sn. In our tests it moved some heavy elements' by next to nothing, and Bi's in Bi₂Se₃ by over half."], "structure": {"cell": {"a": 4.681, "c": 11.756}, "sites": [["Sr", "2g", 0, 0.5, 0.247], ["Ag", "1a", 0, 0, 0], ["Ag", "2g", 0, 0.5, 0.6394], ["Sn", "1c", 0.5, 0.5, 0.5], ["Sn", "1d", 0, 0, 0.5], ["Sn", "2g", 0, 0.5, 0.8684], ["Ge", "1b", 0.5, 0.5, 0]], "relaxed_in": "r²SCAN", "starting_structure": "a calculated one from the Alexandria database"}, "values": {"sites": {"Sn1": {"isomer_shift_mm_per_s": 2.22, "quadrupole_splitting_mm_per_s": 1.28, "Vzz_1e21_V_per_m2": -15.4, "asymmetry": 0, "Vzz_axis": "along c"}, "Sn2": {"isomer_shift_mm_per_s": 2.24, "quadrupole_splitting_mm_per_s": 1.45, "Vzz_1e21_V_per_m2": -17.4, "asymmetry": 0, "Vzz_axis": "along c"}, "Sn3": {"isomer_shift_mm_per_s": 1.96, "quadrupole_splitting_mm_per_s": -1.34, "Vzz_1e21_V_per_m2": 16.2, "asymmetry": 0.08, "Vzz_axis": "at right angles to c"}}, "mean_isomer_shift_mm_per_s": 2.09}, "ground_state": {"method": "r²SCAN", "program": "dft", "energy_above_hull_meV_per_atom": 49, "magnetic_order": "none"}, "notes_on_the_results": {"notes": ["By Löwdin's projections, Sn1's valence shell holds 1.53 s and 2.90 p electrons, of which the p orbital along the axis of Vzz holds 1.16 electrons, and the two across it 0.87 each on average; Sn2's valence shell holds 1.54 s and 2.88 p electrons, of which the p orbital along the axis of Vzz holds 1.17 electrons, and the two across it 0.86 each on average; Sn3's valence shell holds 1.40 s and 2.99 p electrons, of which the p orbital along the axis of Vzz holds 0.80 electrons, and the two across it 1.09 each on average. These counts move charge from anions to cations, so they compare only between sites with like neighbours, and to about 0.03 electron. In our tests such counts followed large changes of a gradient, but not always those of about 10%. In a few test crystals an s electron was worth about +3.6 mm/s of shift, and a p electron −0.4."]}, "run_times": {"this_property": ["r²SCAN single point with electric field gradients, 2 runs (10 atoms): 14 s (726 k-points) and 25 s (1,568 k-points) on 16 vCPUs (AMD EPYC).", "r²SCAN single point (10 atoms, 384 k-points): 48 s on 4 vCPUs (AMD EPYC).", "Together these used 14 vCPU-minutes."]}}